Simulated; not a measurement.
{"formula": "KI", "space_group": "Fm-3m", "property": "the optical frequencies, with the atoms that move in each", "method": {"name": "lattice dynamics at Γ, starting from the crystal as relaxed in PBE0", "program": "our DFT code", "run_in": "PBE0", "as_run": ["Our DFT code calculated the vibrations at Γ by perturbation theory in PBE0, for the relaxed crystal."], "in_general": "The harmonic frequencies at the zone centre of the primitive cell are calculated in the ground state's own method and magnetic order, for a metal or an insulator. They leave out the longitudinal shift, anharmonicity and the rest of the zone, so they can't show that a crystal is stable. Against 15 or more crystals' measurements, r²SCAN's and HSE06's highest frequency was typically 2 or 3% off, more if soft. Our DFT code gives the force constants, or VASP the forces on displaced atoms, from which our own scripts take them. The scripts impose the crystal's symmetry and the acoustic sum rule, and find the modes."}, "notes": ["Our DFT code calculated the vibrations at Γ by perturbation theory in PBE0, for the relaxed crystal."], "values": {"lowest_optical_vibration_at_Γ_in_cm⁻¹": 91, "highest_vibration_at_Γ_without_the_longitudinal_shift_in_cm⁻¹": 91}, "structure": {"cell": {"a": 7.147}, "sites": [["K", "4a", 0, 0, 0], ["I", "4b", 0.5, 0.5, 0.5]], "relaxed_in": "PBE0", "starting_structure": "a measured one from the Crystallography Open Database"}, "notes_on_the_results": {"notes": ["Optical vibrations at Γ in cm⁻¹: 91 (×3). Its kinetic energy is 76% K and 24% I. In a polar crystal these are the transverse frequencies.", "Each element's frequency in cm⁻¹, if one of its atoms moved in every primitive cell, all in step, with the other atoms held, as a root mean square over sites and directions: K 80 and I 44. The root mean square of all the frequencies at Γ, with the three acoustic ones as zero, is 64 cm⁻¹."]}, "run_times": {"this_calculation": ["Our DFT code, PBE0 DFPT Γ-point phonons with their ground state (2 atoms, 5×5×5 k-mesh): 23 s on 16 vCPUs (Intel Xeon)."]}}